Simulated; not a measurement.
{"formula": "Ag2CuGeSe4", "space_group": "I-4", "property": "Bader charges", "method": {"name": "r²SCAN, with Bader's analysis of the density", "program": "our DFT code", "known_error": "In our tests on over 100 crystals, our DFT code's and VASP's mean charges of an element differed by 0.01 e in the median, and by about 0.3 e at most, in perchlorates, where our DFT code's match a calculation with all the electrons."}, "notes": ["A Bader charge is not an oxidation state: in a salt it's usually smaller, and in an alloy it also counts how the atoms share the space.", "Our own script averages the atoms' charges, and gives any maximum of the density on a bond between two like atoms of a non-metal or metalloid to those atoms.", "Electrons between the atoms, as in an electride, count as an atom's unless the density has a maximum there."], "values": {"mean_charges_e": {"Ag": 0.35, "Cu": 0.48, "Ge": 0.98, "Se": -0.54}, "mean_basin_volumes_Å3": {"Ag": 22.8, "Cu": 14.9, "Ge": 16.5, "Se": 28.7}}, "structure": {"cell": {"a": 5.906, "c": 11.005}, "sites": [["Ag", "2a", 0, 0, 0], ["Ag", "2c", 0, 0.5, 0.25], ["Cu", "2b", 0, 0, 0.5], ["Ge", "2d", 0, 0.5, 0.75], ["Se", "8g", 0.2162, 0.2512, 0.6235]], "relaxed_in": "r²SCAN", "starting_structure": "a calculated one from the Alexandria database"}, "ground_state": {"method": "r²SCAN", "program": "our DFT code", "energy_above_hull_meV_per_atom": 19, "magnetic_order": "none"}, "run_times": {"this_property": ["Our DFT code, r²SCAN single point with Bader charges (8 atoms, 432 k-points): 43 s on 4 vCPUs (AMD EPYC)."]}}